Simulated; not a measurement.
{"step": "Si–O + H₂ → Si–H + H–O", "site": "one of the stack's own Si–O bonds", "place": "0.8 Å into the amorphous SiO₂ from interface 1, strained Si₀.₇₅Ge₀.₂₅(001) under SiO₂", "stack": "SiO₂ on strained Si₀.₇₅Ge₀.₂₅(001)", "series": ["the reactions of one bond (at Si131–O190, one of the stack's own Si–O bonds) in a stack of SiO₂ on strained Si₀.₇₅Ge₀.₂₅(001), by the reagent", "the step X–Y + H₂ → X–H + H–Y (X and Y are the bond's own atoms), at the bonds of one interface in a stack of SiO₂ on strained Si₀.₇₅Ge₀.₂₅(001), at interface 1, strained Si₀.₇₅Ge₀.₂₅(001) under SiO₂"], "model": "The clean cell has 208 atoms and is 10.9 × 10.9 Å in the plane. It repeats 18 Å of Si₀.₇₅Ge₀.₂₅ and 12 Å of amorphous SiO₂, with no vacuum. In the plane the Si₀.₇₅Ge₀.₂₅ has r²SCAN's lattice constant of Si (a = 5.444 Å). The alloy is ordered, but its atoms that bond to the film's anions are all Si, and so are those that bear H. Its band edges are those of a 16-atom cell of another order, which in r²SCAN lay within 0.06 eV (about 10% of the gap) of the mean of six random 64-atom ones. The film is one small, fully bonded network of about 2.2 g/cm³, which stands in for the glass. The channel's atoms with one, two and three bonds to O number 2, 5 and 2 at interface 1, and 2, 5 and 0 at interface 2. The cell has the bonds of a model of SiO₂ on Si(001). That is one of 48 networks that were annealed by switching bonds under a model of springs, with six H atoms on chosen sorts of site. The learned potential PET-MAD relaxed the lowest, and r²SCAN chose among eight for a low energy, a clean gap, a small field in the channel and a usual density. The cell was aged until 47 anneals and pushes with PET-MAD proposed nothing that r²SCAN put 0.01 eV lower. r²SCAN then relaxed its atoms and its period. A real interface has many local structures, and this is only one. The disorder of so small a cell leaves a built-in field of about 0.5 V/nm in the film, in HSE06, which shifts its levels with depth. The alloy's order has two planes of pure Si and two of half Ge in turn, which a trend with depth will follow. The three planes beside interface 2 have no Ge.", "method": "Plane-wave PAW DFT in our DFT code, with waves that fade out about a cutoff of 510 eV and end at 561, the one k-point (¼, ¼, ¼) and 0.01 eV of Gaussian smearing. A model of springs sketched routes for this step, with its possible partners and the sides from which they meet. A learned potential followed those, and proposed 2 routes. The meta-GGA r²SCAN took a single point at each one's top, and relaxed the ends of each, with all atoms free in a fixed lattice. It ran a climbing-image nudged elastic band of five inner images on 1 of them. The screened hybrid HSE06 then relaxed that route's ends and band again. The values in the double range-separated hybrid HISS are single points on HSE06's structures. The values in r²SCAN+rVV10 and the GGA RPBE are single points on r²SCAN's structures. The periodic images of each stage's fitted dipole are removed by this study's own model of layered dielectrics. Every functional's start, top and end were solved with a search for lower electronic states. This is one step at one site of one model, and another mechanism can be lower. The energies have no vibrations, tunnelling or temperature.", "known_errors": "Against 10 measured activation energies of H₂'s reaction with dangling bonds and of the H's loss, with zero-point terms, HSE06 was 0.35 eV off on average (16% of their size). That missed our marks, but beat predicting no change between like cases. The others' mean misses were: HISS 0.36 eV (17%), r²SCAN 0.39 eV (18%). At the Si and Ge of a channel, its barriers counted from H₂ in the gas were on average 0.33 eV too low (21%), and its energies to free an H atom 0.48 eV too high (18%). Some of the measured barriers count from H₂ dissolved in the oxide, which could move that first error by 0.1 eV (6%) either way. Those are all in Si, SiGe, SiC or SiO₂, and no other material's, passivant's or step's energy was checked. In 162 cases drawn at random, a wider search from another seed found a top over 0.1 eV lower in r²SCAN for 11, by up to 1.05 eV (65% of its barrier). In 124 cases, VASP's r²SCAN barrier on the same structures differed by 0.01 eV on average (0.9%).", "conventions": "The reaction energy is the end's less the start's. Each is this route's own local minimum, with the reactants or the products side by side, and their lowest form can lie well under it. Atoms keep their numbers in the clean stack, but for added ones and the site's own H, which follow those, and z runs across the layers. Each near atom is given in one periodic image, so a bond may cross the cell's edge. An IAO charge is an atom's charge in our DFT code's intrinsic atomic orbitals.", "bonds_in_HSE06": {"broken": ["Si131–O190", "H209–H210"], "formed": ["Si131–H209", "O190–H210"]}, "barrier_eV": {"HSE06": 3.0, "HISS": 3.15, "r²SCAN": 3.07, "r²SCAN+rVV10": 3.07, "RPBE": 3.03}, "reverse_barrier_eV": {"HSE06": 0.71, "HISS": 0.79, "r²SCAN": 0.68, "r²SCAN+rVV10": 0.69, "RPBE": 0.63}, "reaction_energy_eV": {"HSE06": 2.28, "HISS": 2.35, "r²SCAN": 2.38, "r²SCAN+rVV10": 2.38, "RPBE": 2.4}, "eV over the neutral site alone and H₂ in the gas": {"start": {"HSE06": 0.03, "HISS": 0.01, "r²SCAN": -0.03, "r²SCAN+rVV10": -0.12, "RPBE": 0.15}, "top": {"HSE06": 3.02, "HISS": 3.16, "r²SCAN": 3.04, "r²SCAN+rVV10": 2.95, "RPBE": 3.18}, "end": {"HSE06": 2.31, "HISS": 2.37, "r²SCAN": 2.36, "r²SCAN+rVV10": 2.26, "RPBE": 2.55}}, "agreement_of_the_functionals": {"spread_of_the_barrier": "0.15 eV, or 5% of HSE06's barrier", "all_give_the_reaction_energy_one_sign": true}, "paths": {"HSE06": {"distance_along_it_angstrom": [0.0, 1.63, 3.99, 6.99, 8.33, 10.78, 13.14], "uncorrected_energy_eV": [0.0, 0.02, 0.24, 0.18, 0.27, 3.0, 2.28], "lengths_angstrom": {"Si131–O190": [1.61, 1.61, 1.61, 1.61, 1.61, 1.84, 2.77], "Si131–H209": [5.27, 4.2, 3.61, 3.38, 2.97, 1.6, 1.45], "O190–H210": [5.43, 5.51, 3.99, 2.98, 2.52, 1.08, 0.96], "H209–H210": [0.74, 0.74, 0.74, 0.74, 0.74, 1.2, 2.08]}}, "r²SCAN": {"distance_along_it_angstrom": [0.0, 1.68, 4.46, 7.08, 8.44, 10.81, 13.1], "uncorrected_energy_eV": [0.0, 0.06, 0.33, 0.15, 0.26, 3.07, 2.39], "lengths_angstrom": {"Si131–O190": [1.61, 1.61, 1.61, 1.61, 1.61, 1.86, 2.76], "Si131–H209": [5.2, 3.9, 3.28, 3.49, 2.95, 1.59, 1.45], "O190–H210": [5.37, 4.89, 3.86, 2.92, 2.52, 1.07, 0.97], "H209–H210": [0.74, 0.74, 0.74, 0.74, 0.74, 1.23, 2.08]}}}, "hydrogen's_vibrations_in_r²SCAN": {"moving_atoms_with_all_others_held": ["H209", "H210"], "harmonic_modes_per_cm": {"start": [84, 144, 179, 219, 322, 4407], "top": ["589i", 863, 1203, 1318, 1751, 2276], "end": [517, 729, 869, 1110, 2324, 3629], "H₂ in the gas": [4437]}, "zero_point_energy_to_add_eV": {"barrier": {"H": 0.128, "D": 0.09}, "top_over_H₂_in_the_gas": {"H": 0.18, "D": 0.13}, "reverse_barrier": {"H": -0.109, "D": -0.077}, "reaction_energy": {"H": 0.237, "D": 0.168}}}, "rates": {"about": "Estimates as (kT/h) exp(−barrier/kT), with any zero-point term above, and with no entropy or tunnelling. They are for atoms that already lie as at that end, so the supply of a reactant isn't in them. A barrier under 0.15 eV has none, nor has a path with no top between its ends, or an end that is held or that lies over a dip. The isotope ratio is from the harmonic partition functions of the modes above. An error of 0.1 eV is a factor of 18 at 125 °C, and of 6 at 400 °C.", "forward at 125 °C": {"log10_per_second": {"HSE06": -26.7, "HISS": -28.6, "r²SCAN": -27.6, "r²SCAN+rVV10": -27.6, "RPBE": -27.1}, "spread_in_decades": 1.9, "rate_over_that_with_D_for_every_moving_H": 1.1}, "forward at 400 °C": {"log10_per_second": {"HSE06": -10.3, "HISS": -11.4, "r²SCAN": -10.8, "r²SCAN+rVV10": -10.8, "RPBE": -10.5}, "spread_in_decades": 1.1, "rate_over_that_with_D_for_every_moving_H": 1.5}, "reverse at 125 °C": {"log10_per_second": {"HSE06": 5.3, "HISS": 4.3, "r²SCAN": 5.7, "r²SCAN+rVV10": 5.6, "RPBE": 6.3}, "spread_in_decades": 2.0, "rate_over_that_with_D_for_every_moving_H": 3.1}, "reverse at 400 °C": {"log10_per_second": {"HSE06": 8.6, "HISS": 8.0, "r²SCAN": 8.9, "r²SCAN+rVV10": 8.8, "RPBE": 9.2}, "spread_in_decades": 1.2, "rate_over_that_with_D_for_every_moving_H": 2.2}}, "electrons_in_HSE06": {"gap of Si₀.₇₅Ge₀.₂₅, eV": 0.91, "start": {"iao_charges": {"H209": 0.01, "H210": -0.01, "Si131": 1.83, "O190": -0.9}}, "top": {"iao_charges": {"H209": -0.24, "H210": 0.36, "Si131": 1.65, "O190": -0.8}}, "end": {"iao_charges": {"H209": -0.2, "H210": 0.4, "Si131": 1.58, "O190": -0.82}}}, "ends_in_HSE06": {"start": [{"atom": "H209", "bonds_angstrom": {"H210": 0.744}}, {"atom": "H210", "bonds_angstrom": {"H209": 0.744}}, {"atom": "Si131", "bonds_angstrom": {"O190": 1.609, "O204": 1.615, "O196": 1.623, "O191": 1.629}, "bond_angles_degrees": [106.8, 107.4, 109.0, 110.2, 111.5, 111.8]}, {"atom": "O190", "bonds_angstrom": {"Si131": 1.609, "Si99": 1.626}, "bond_angles_degrees": [148.7]}], "end": [{"atom": "H209", "bonds_angstrom": {"Si131": 1.45}}, {"atom": "H210", "bonds_angstrom": {"O190": 0.963}}, {"atom": "Si131", "bonds_angstrom": {"H209": 1.45, "O191": 1.606, "O204": 1.624, "O196": 1.63}, "bond_angles_degrees": [95.0, 106.2, 109.2, 112.3, 114.3, 120.0]}, {"atom": "O190", "bonds_angstrom": {"H210": 0.963, "Si99": 1.658}, "bond_angles_degrees": [115.7]}]}, "near_atoms_in_HSE06_angstrom": {"start": {"H210": [-2.14, -1.78, 3.76], "O190": [-0.29, 0.58, -0.76], "H209": [-2.66, -2.28, 3.92], "Si131": [-1.64, 1.05, -0.03], "Si99": [0.43, -0.06, -2.07], "O208": [1.65, -1.02, -1.55], "O204": [-1.22, 1.54, 1.46], "O191": [-2.68, -0.2, 0.02], "O166": [0.23, -1.64, 2.48], "O183": [1.67, 0.66, 2.55], "O196": [-2.28, 2.33, -0.8], "O200": [3.37, 0.92, 0.59], "H109": [-2.64, -2.62, -0.88], "Ge91": [-1.18, -1.21, -3.39], "Si117": [3.19, 1.07, 2.19], "Si134": [-1.34, 2.83, 2.41], "Si92": [1.43, 1.53, -3.49], "Si124": [0.42, -3.26, 2.62], "Si102": [-2.2, -3.01, -2.23], "O177": [-0.7, -4.0, 1.74], "Si105": [3.96, 1.95, -0.57], "Si125": [-4.26, -0.6, 0.21], "Si100": [2.58, 2.98, -2.09], "H106": [1.65, 3.91, -1.4], "O147": [-0.04, 0.1, 4.48], "Si104": [-2.86, 3.12, -2.11], "O114": [0.2, -3.81, 4.12], "O176": [-2.24, 1.14, 5.33], "Si137": [-5.25, -0.5, 3.24], "O153": [-4.54, 0.34, 4.43], "O193": [-5.31, -2.05, 3.7], "O194": [-3.53, -0.78, 6.59]}, "top, those over 0.1 Å from the start": {"H210": [0.0, 0.0, 0.0], "O190": [-0.04, 0.69, -0.83], "H209": [-0.82, -0.33, 0.82], "Si131": [-1.59, 0.9, 0.14], "Si99": [0.53, -0.04, -2.24], "O204": [-1.29, 1.73, 1.5], "O191": [-2.84, -0.15, -0.1], "O196": [-2.13, 2.18, -0.82], "Si134": [-1.37, 2.97, 2.5], "Si92": [1.5, 1.56, -3.6], "O177": [-0.77, -3.89, 1.75], "Si125": [-4.36, -0.61, 0.17], "H106": [1.6, 3.92, -1.5], "Si104": [-2.8, 3.02, -2.04]}, "end, those over 0.1 Å from the start": {"H210": [0.97, 0.88, 0.0], "O190": [0.79, 1.24, -0.87], "H209": [-0.83, -0.09, -0.35], "Si131": [-1.79, 0.91, 0.1], "Si99": [0.78, 0.14, -2.12], "O208": [1.8, -1.03, -1.6], "O191": [-3.01, -0.13, 0.24], "O166": [0.13, -1.63, 2.46], "O183": [1.56, 0.65, 2.48], "O196": [-2.16, 2.17, -0.86], "H109": [-2.61, -2.54, -0.83], "Ge91": [-1.04, -1.06, -3.25], "Si92": [1.63, 1.6, -3.69], "Si124": [0.31, -3.25, 2.64], "Si102": [-2.12, -2.9, -2.17], "O177": [-0.82, -3.98, 1.77], "Si125": [-4.53, -0.64, 0.26], "H106": [1.67, 3.97, -1.58], "Si104": [-2.79, 3.04, -2.11], "O114": [0.06, -3.76, 4.15], "O176": [-2.34, 1.16, 5.28], "Si137": [-5.44, -0.51, 3.31], "O153": [-4.64, 0.3, 4.45], "O193": [-5.47, -2.07, 3.75]}}, "run_times": ["r²SCAN relaxation in our DFT code (208 atoms): 37 s on 16 vCPUs (AMD EPYC).", "r²SCAN single point with a search for lower states in our DFT code, 4 runs (208 to 210 atoms): 97 to 250 s each on 16 vCPUs (AMD EPYC, AMD EPYC 9755, Intel Xeon).", "sketches of the reaction's routes from a model of springs: 3 s on 2 vCPUs (AMD EPYC).", "searches for saddles and their ends with a learned potential, and not DFT (210 atoms): 28 s on one shared H100.", "r²SCAN single point in our DFT code, 2 runs (210 atoms): 31 to 55 s each on 16 vCPUs (AMD EPYC, Intel Xeon).", "r²SCAN relaxation of a reaction's end in our DFT code, 4 runs (210 atoms): 68 to 168 s each on 16 vCPUs (AMD EPYC, Intel Xeon).", "r²SCAN elastic band in our DFT code (210 atoms): 1,083 s on 16 vCPUs (AMD EPYC).", "HSE06 relaxation in our DFT code (208 atoms): 221 s on 16 vCPUs (AMD EPYC).", "HSE06 single point with a search for lower states in our DFT code (208 atoms): 34 s on one H100.", "HSE06 relaxation of a reaction's end in our DFT code, 2 runs (210 atoms): 214 to 433 s each on 16 vCPUs (AMD EPYC).", "HSE06 elastic band in our DFT code (210 atoms): 4,003 s on 32 vCPUs (AMD EPYC).", "HSE06 single point with a search for lower states in our DFT code, 3 runs (210 atoms): 483 to 1,016 s each on 32 vCPUs (AMD EPYC, Intel Xeon).", "HISS single point with a search for lower states in our DFT code, 3 runs (210 atoms): 644 to 1,360 s each on 32 vCPUs (AMD EPYC, Intel Xeon).", "HISS single point with a search for lower states in our DFT code (208 atoms): 58 s on one H200.", "RPBE single point with a search for lower states in our DFT code, 4 runs (208 to 210 atoms): 51 to 292 s each on 16 vCPUs (AMD EPYC, Intel Xeon).", "r²SCAN+rVV10 single point with a search for lower states in our DFT code, 4 runs (208 to 210 atoms): 75 to 166 s each on 16 vCPUs (AMD EPYC, Intel Xeon 6975P-C).", "r²SCAN displacements of hydrogen in our DFT code, 3 runs (210 atoms): 257 to 411 s each on 16 vCPUs (AMD EPYC, AMD EPYC 9755)."]}